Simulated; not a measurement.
{"formula": "V2NiRh9", "space_group": "P4/mmm", "property": "magnetocrystalline anisotropy and orbital moments", "method": {"name": "r²SCAN with spin–orbit coupling, in the projected form, by second variation, summed by tetrahedra", "program": "dft", "known_error": "On 20 ferromagnetic metals in our tests, given their measured structures and orders, it had the measured easy direction for 16 and the anisotropy constant within a factor of two for 10, but another order can reverse its sign. r²SCAN has no unique form for spins that can tilt. On 60 random magnets with small cells, in the DFT code but with smearing, older PAW data and coarser k-meshes, the spin–orbit part in its multicollinear form, which we trust less, differed from the projected form's by a median of 21%, and had the other sign for 6. In the projected form, second variation came within 10% of self-consistent runs for 56 of the 58 of those that had both."}, "notes": ["In the calculated order, spins are opposed in half of the Ni–Ni pairs at 3.77 Å and in all at 5.33 Å. The real crystal's pattern can be another.", "The anisotropy is for 0 K, and includes the dipolar energy. We haven't tested the orbital moments against measurements.", "The remaining notes are on the crystal's structure and ground state.", "r²SCAN can give a metal moments that are too large, or that the real one lacks, and can choose the wrong order."], "values": {"anisotropy_constant_MJ_per_m3": -0.24, "anisotropy_energy_meV_per_magnetic_atom": -0.24, "easy_plane_at_right_angles_to": "c", "direction_is_clear_of_the_k_point_error": true, "orbital_moments_μB": {"spins along c": {"Ni": 0.07}, "spins along a": {"Ni": 0.068}}}, "structure": {"cell": {"a": 3.766, "c": 11.267}, "sites": [["V", "2g", 0, 0, 0.3282], ["Ni", "1a", 0, 0, 0], ["Rh", "1c", 0.5, 0.5, 0], ["Rh", "2e", 0, 0.5, 0.5], ["Rh", "2h", 0.5, 0.5, 0.3339], ["Rh", "4i", 0, 0.5, 0.1685]], "relaxed_in": "r²SCAN", "starting_structure": "a calculated one from the Alexandria database"}, "ground_state": {"method": "r²SCAN", "program": "dft", "energy_above_hull_meV_per_atom": 19, "magnetic_order": "antiferromagnetic"}, "notes_on_the_results": {"notes": ["Spin–orbit coupling is added to the collinear state by second variation. In r²SCAN the spin moments within atomic spheres are Ni ±0.72 μB.", "The spins lie in the plane at right angles to c. Along c they cost 0.236 meV per magnetic atom more, so K = −0.236 MJ/m³, to within about 0.021 from the k-points and how they are summed. The order has less symmetry than the crystal, and this is for the domain whose spins are reversed by the shortest step along b and kept by that along a.", "In meV per magnetic atom, the energy along a less that along c is made of −0.194 from spin–orbit coupling in second variation with smearing, −0.041 from removing the smearing and +0.000 from the dipolar fields between the atoms (without a sample's shape). Half the change in each element's spin–orbit energy is V −0.008, Ni −0.130, Rh −0.048. That splits what two elements cause together equally between them, and would add up to the first part if second order were exact.", "Orbital moments are means over a site's atoms, projected on orthogonalised (Löwdin) atomic orbitals, in second variation, and positive where parallel to the atom's spin.", "The dipolar part is summed over the spin density of the run without spin–orbit coupling. It leaves out each atom's field on itself, taking an atom to be all the points that lie nearest to it.", "In its projected form, r²SCAN sees the spin density only along the direction that is being tested, so a tilt of the spins away from that direction has no exchange field.", "The finest k-mesh has 1,200 points. The directions' energies are summed on it by tetrahedra, which have no smearing but converge more slowly with the k-mesh. The density, the spin and orbital moments and the elements' shares have a Gaussian smearing of 0.1 eV. The PAW data and the cutoff, of 528 eV, are the defaults of the DFT code."]}, "run_times": {"this_property": ["r²SCAN single point (24 atoms, 150 k-points, spin-polarised): 3.0 min on 8 vCPUs (Intel Xeon).", "NumPy and SciPy, dipolar sum over the spin density: 22 s on 8 vCPUs (Intel Xeon).", "r²SCAN single point with force-theorem magnetic anisotropy, continued from the converged state (24 atoms, 150 k-points, 1,200-point k-mesh for the non-self-consistent bands, spin-polarised): 29 min on 8 vCPUs (Intel Xeon).", "Together these used 4.3 vCPU-hours."]}}